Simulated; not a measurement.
{"formula": "Li3BS3", "space_group": "Pnma", "property": "point defect", "of": {"defect": "interstitial S"}, "method": {"name": "r²SCAN supercell at one k-point, searched from several starting structures in PBEsol, corrected for its size, and set against HSE06's band edges", "program": "VASP 6.6.1, with our DFT code for the band edges and the permittivity, and pydefect 0.10.1 for the correction"}, "notes": ["Charges from +2 to −2 were calculated, in a supercell of 56 atoms whose images lie 10.2 Å apart. There, at one mean-value k-point, away from Γ, VASP relaxed 16 defect structures with PBEsol, and then, with r²SCAN, the best at each charge that the defect held. A relaxation stops, often at its first step in the second functional, once it is predicted to gain under 4 meV more in the first or 8 meV in the second, and that gain is counted. One that runs out of steps may have up to 50 meV left. The size correction (after Kumagai and Oba) uses a static permittivity of 5.4 to 7.3 by axis.", "The remaining notes are on the crystal's structure and ground state.", "The gap in r²SCAN is typically 20 to 30% too narrow, by our tests."], "caution": "Some of these results are doubtful; see the notes after them.", "values": {"host_band_gap_eV": 4.13, "stable_charges": [2, 1, 0, -2], "transition_levels": [{"charges": "+2/+1", "above_valence_band_eV": 0.38, "below_conduction_band_eV": 3.76}, {"charges": "+1/0", "above_valence_band_eV": 0.49, "below_conduction_band_eV": 3.64}, {"charges": "0/-2", "above_valence_band_eV": 2.7, "below_conduction_band_eV": 1.44}], "formation_energy_with_fermi_level_at_valence_band_top_eV": {"+2": -0.04, "+1": 0.34, "0": 0.83, "-1": 4.06, "-2": 6.22}, "formation_energy_with_fermi_level_in_mid_gap_eV": 0.83, "growth_for_these_energies": {"favours_the_defect": "most", "chemical_potentials_from_elements_at_0_K_eV": {"S": 0.0}, "in_equilibrium_with": ["elemental S"]}, "opposite_growth": {"chemical_potentials_from_elements_at_0_K_eV": {"S": -0.79}, "in_equilibrium_with": ["solid Li₂S from the Materials Project", "solid Li₄B₉S₉ (structure by analogy)"], "adds_to_formation_energy_eV": 0.79}, "unpaired_electrons": {"+2": 0, "+1": 1, "0": 0, "-2": 0}, "capture_of_a_carrier": {"charge_before": 1, "captures": "electron", "zero_phonon_line_eV": 3.64, "relaxation_energy_eV": 0.61, "mean_phonon_energy_meV": null, "huang_rhys_factor": null, "classical_barrier_to_nonradiative_capture_eV": null, "emission_peak_if_radiative_eV": 3.03, "emission_width_at_300_K_eV": 0.47}}, "structure": {"cell": {"a": 8.117, "b": 10.099, "c": 6.164}, "sites": [["Li", "4c", 0.0045, 0.25, 0.0479], ["Li", "8d", 0.17, 0.5095, 0.6039], ["B", "4c", 0.3809, 0.25, 0.8824], ["S", "4c", 0.2976, 0.25, 0.1584], ["S", "8d", 0.078, 0.5939, 0.2417]], "relaxed_in": "r²SCAN", "starting_structure": "a measured one from the Crystallography Open Database"}, "ground_state": {"method": "r²SCAN", "program": "our DFT code", "energy_above_hull_meV_per_atom": 0, "magnetic_order": "none"}, "notes_on_the_results": {"notes": ["Aligned by the mean electrostatic potential, HSE06's valence-band top lies 0.46 eV below r²SCAN's, and its conduction-band bottom 0.18 eV above r²SCAN's, whose gap is 3.49 eV with the supercell's settings. Unless it is said below, a deep level stays put while those edges move, so its depth changes by that edge's shift.", "The level (0/−2) takes more than one electron at once (negative U), and there the charge −1 lies 0.53 eV higher.", "At a charge of −2, it has 2 B at 1.94 to 2.04 Å and 3 Li at 2.44 to 2.77 Å. At a charge of 0, it has 1 S at 2.07 Å and 3 Li at 2.47 to 2.50 Å, and one Li atom has moved 1.2 Å away from it. At a charge of +1, with one unpaired electron and 58% of the atoms' spin on two S, it has 1 S at 2.00 Å, and one Li atom has moved 1.1 Å away from it. At a charge of +2, it has 2 S at 2.09 Å, and 2 Li atoms have moved 0.9 to 1.2 Å away from it.", "At a charge of +1 the defect can capture an electron from the conduction-band bottom, which frees 3.64 eV. The atoms then rearrange, by 33.1 amu^½ Å in mass-weighted distance, and give 0.61 eV to phonons, so the emission peaks at 3.03 eV. Of that relaxation, 0.22 eV is the correction for the cell's size, mostly for the ions' polarisation beyond it. The motion and its forces are only those within the cell. An atom moves by 1.5 Å or more, so that distance is too long if a like site lies nearer. By the forces that set off that motion, the phonons' mean energy is 48 meV, and so the Huang–Rhys factor is 13. That makes the band 0.40 eV wide at half its height in the cold, and 0.47 eV at 300 K. The two states' parabolas cross 3.8 eV up, which is the classical barrier to capture without light. Any error in HSE06's gap passes into these energies. One pair of parabolas doesn't describe so long a move, so the phonons' energy, the Huang–Rhys factor and the barrier can't be trusted. The electron is taken from its band's edge, though by this method it first traps itself in this crystal, by 0.31 eV, which would lower the zero-phonon line by as much. In our tests in GaN, this method's emission peaks were 0.15 to 0.9 eV too low.", "At a charge of −1 at least one starting structure didn't settle, or rearranged the whole cell, and is left out.", "With the Fermi level less than 0.02 eV above the valence-band top, or less than 1.02 eV below the conduction-band bottom, its energy is below zero, so it would form until it had pushed the Fermi level back.", "The level (+2/+1) lies inside r²SCAN's own valence band, and would leave the gap if it moved with that edge to HSE06's. By this method, the last hole at a charge of +2 and +1 is bound hardly more deeply, if at all, than one that traps itself in the perfect crystal, which gains 0.45 eV with its self-interaction avoided. So it may belong or pass to the host, and those charges may not be stable. The charge +1 is stable by only 0.06 eV, which is within this method's error, so it may not be stable at all. Each charge's spin was chosen at a k-point that splits degenerate levels, and in PBEsol unless another came close there, so a higher one may be the true one. Only its likeliest places were calculated, so a lower one may have been missed. Only the nearest neighbours are listed, so longer bonds may be left out. HSE06 often makes so wide a gap too narrow, by a few tenths of an eV or, in the widest, by over 2 eV, so levels may lie further from one edge or both than is given, and one just inside the true gap may be missed. The edges' error also passes into the formation energies of charged states, and of those with a shallow or localised carrier.", "The remaining notes are on the crystal's structure and ground state.", "Only estimates put some other structures of this formula higher, so one may still be lower. They rest partly on a stored DFT result in ABINIT's r²SCAN, shifted by a fit to the scale of our DFT code's r²SCAN, and partly on a structure that a learned potential relaxed, and DFT didn't."], "on_the_method": {"known_error": "This sort of defect wasn't checked systematically, but donors' levels deeper than 0.1 eV were 0.4 eV from measured ones on average, and anion vacancies' 0.6 eV; formation energies were 0.5 eV off for Schottky and Frenkel pairs, nearly all in halides, and a like calculation of neutral oxygen vacancies was 0.8 eV off."}}, "run_times": {"this_property": ["Our DFT code, r²SCAN single point (28 atoms, 24 k-points): 9 s on 4 vCPUs (AMD EPYC).", "Our DFT code, HSE06 single point with band energies (28 atoms, 12 k-points, bands at 4 k-points): 93 s on 16 vCPUs (AMD EPYC).", "Our DFT code, r²SCAN single point with band energies (28 atoms, 54 k-points, bands at 4 k-points): 5 s on 16 vCPUs (AMD EPYC).", "Our DFT code, r²SCAN DFPT Γ-point phonons, permittivity and Born charges with their ground state (28 atoms, 24 k-points, further k-points of its own for the field's response): 48 s on 16 vCPUs (AMD EPYC).", "pydefect, finite-size charge corrections, 16 runs: 2 to 9 s each on 4 vCPUs (AMD EPYC), summing to 82 s.", "Its runs, timed or not, include those on the perfect crystal, and any on an element, but not those behind its hull of competing phases."]}}